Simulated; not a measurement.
{"material": "amorphous Ta₈₃Hf₁₁Ti₆ oxide", "nominal_atomic_percent": {"Hf": 3.22, "O": 70.72, "Ta": 24.3, "Ti": 1.76}, "how_its_cells_were_made": "The learned potential PET-MAD-S 1.6 cooled 6 melts of about 99 atoms (starting temperature 4300 to 4400 K) at 94 to 98 K/ps, with its pressure corrected to DFT's, to 45% of their starting temperature, and then to 300 K in a few ps. VASP, in r²SCAN+rVV10 without spin, then relaxed each glass's atoms and volume at 0 K. Springs kept the hot anions from pairing. So fast a quench leaves more disorder than a real glass has, and the composition may really crystallise or unmix.", "cell": "Number 4 of 6. One cell's values scatter about the glass's.", "atoms_in_the_cell": {"Hf": 3, "O": 70, "Ta": 24, "Ti": 2}, "structure": {"method": "A learned potential's quench, last relaxed in r²SCAN+rVV10 by our DFT code.", "cubic_cell_side_angstrom": 11.102, "positions_angstrom": {"Hf": [[8.6, 3.64, 5.31], [9.96, 10.02, 9.62], [7.17, 1.1, 10.86]], "O": [[10.63, 6.18, 6.34], [9.15, 8.41, 6.07], [4.42, 8.96, 0.55], [4.57, 3.58, 10.12], [3.72, 6.51, 11.04], [6.55, 8.1, 7.37], [3.24, 8.62, 9.23], [6.9, 1.86, 8.92], [6.35, 2.89, 0.9], [6.6, 9.17, 4.93], [0.06, 3.95, 5.06], [10.32, 7.32, 1.47], [1.69, 6.83, 7.41], [8.36, 10.77, 10.45], [4.36, 6.17, 8.27], [6.0, 8.25, 2.68], [2.42, 2.46, 4.2], [4.83, 0.89, 10.69], [2.47, 4.92, 9.53], [10.79, 8.51, 8.43], [3.51, 10.91, 8.37], [0.01, 9.58, 0.2], [2.44, 10.42, 0.01], [2.55, 1.89, 0.4], [10.5, 10.2, 3.53], [2.06, 5.6, 4.75], [1.6, 8.8, 2.5], [7.71, 0.37, 3.64], [7.54, 3.98, 3.57], [8.33, 9.43, 8.34], [0.29, 2.22, 2.1], [0.64, 9.73, 6.16], [5.84, 9.51, 9.57], [9.55, 2.28, 4.03], [8.88, 10.98, 5.94], [5.72, 4.24, 7.44], [9.57, 2.56, 6.76], [1.5, 1.66, 7.48], [0.31, 0.85, 4.87], [4.24, 2.22, 7.88], [3.1, 8.48, 4.74], [6.42, 11.06, 7.02], [0.39, 4.04, 7.87], [0.62, 7.93, 4.57], [1.63, 6.3, 1.92], [8.68, 1.74, 0.93], [2.03, 0.18, 2.87], [6.39, 11.01, 1.23], [3.98, 7.04, 2.93], [1.33, 7.01, 10.53], [2.8, 4.3, 6.94], [3.32, 4.09, 1.3], [8.28, 9.25, 2.19], [2.63, 11.03, 5.32], [7.14, 2.55, 5.93], [5.37, 6.78, 5.49], [4.8, 10.36, 3.63], [7.12, 6.31, 8.86], [11.09, 1.0, 11.02], [8.96, 4.27, 0.86], [10.44, 0.37, 8.41], [5.76, 5.46, 1.46], [9.94, 2.83, 9.68], [4.45, 1.79, 2.46], [8.88, 8.1, 10.39], [0.56, 4.16, 0.35], [4.6, 1.41, 5.61], [7.81, 5.37, 6.18], [8.0, 6.27, 2.18], [6.67, 7.6, 0.16]], "Ta": [[4.96, 7.22, 1.15], [10.15, 2.76, 0.44], [2.09, 5.13, 0.38], [7.33, 4.43, 1.82], [2.72, 6.91, 8.99], [4.01, 4.13, 8.36], [1.46, 0.58, 0.98], [4.13, 10.18, 10.13], [2.1, 7.06, 3.69], [3.75, 0.96, 4.01], [8.45, 7.73, 1.19], [7.2, 8.18, 9.33], [1.03, 5.03, 6.45], [4.41, 2.58, 0.63], [0.78, 8.09, 0.93], [1.11, 9.99, 4.34], [4.96, 8.2, 4.34], [10.88, 8.07, 6.65], [6.38, 6.06, 7.08], [10.77, 2.19, 8.06], [7.65, 9.62, 6.5], [6.66, 10.22, 2.81], [0.57, 2.46, 3.98], [6.09, 1.78, 7.26]], "Ti": [[3.02, 0.86, 7.04], [9.44, 0.43, 4.34]]}}, "density": {"method": "The volume that VASP's r²SCAN+rVV10 gave after the learned potential's quench.", "known_error": "It was 4% from the measured density (root mean square) in 45 oxide glasses and dense films.", "g_per_cm3": 7.39}, "thermal_conductivity": {"method": "Calculated by the harmonic theory of Allen and Feldman, in r²SCAN+rVV10 without spin, by our plane-wave PAW DFT code. That relaxed the cell's atoms again at its volume, to 0.003 eV/Å, and found its force constants by perturbation theory, at 500 eV and Γ. They were interpolated to 4×4×4 wavevectors, with the long-ranged forces of the Born charges. A mode's diffusivity sums its couplings to the others by the heat flux, and we gave that sum's delta function a Gaussian's standard deviation of 1.1 meV, which is four spacings of the lower half of the modes. The modes have Bose–Einstein statistics, and the structure is frozen at every temperature. Anharmonicity, the long free paths of sound waves, any electrons' heat and a film's interfaces are left out.", "known_error": "It usually reads low, and it failed its check on films. For about 55 bulk oxide glasses at room temperature, it gave a median 0.8 of the measured value, and 0.65 to 1.1 for eight in ten. About a quarter of those were measured as diffusivities, which we multiplied by our own heat capacities. For 19 oxide and nitride films the median was 0.8 too, but that range was 0.5 to 1.6, and it predicted the changes between one laboratory's films no better than assuming none. In–Zn and In–Ga–Zn oxides read 0.45 to 0.75, and no oxide of Hf or Zr could be checked. Other temperatures are nearly unchecked, and the cold values can be much lower still, as Si₃N₄'s was at 100 K.", "cautions": ["Some of these results are doubtful; see the notes after them."], "at_300_k_w_per_m_k": 0.688, "along_x_y_and_z_at_300_k_w_per_m_k": [0.684, 0.705, 0.676], "by_temperature_w_per_m_k": {"100 K": 0.355, "150 K": 0.478, "200 K": 0.568, "250 K": 0.637, "300 K": 0.688, "400 K": 0.758, "500 K": 0.799, "600 K": 0.825}, "notes_on_the_results": {"cautions": ["In this cell, some interpolated modes away from Γ are imaginary, and are left out."]}}, "dielectric_response": {"method": "Perturbation theory in r²SCAN+rVV10 by our DFT code, on a shifted 2×2×2 mesh, with the ions' part from the harmonic modes at Γ. One soft mode can dominate that part in a cell.", "known_error": "These weren't themselves checked against measurements. In 356 oxide cells both constants were a median 2% above those of a method in VASP, whose static constant erred by about 25% against measured oxides. That one was 1.6 to 1.8 times too high for five of nine films with much La or Zr, and only 0.4 to 0.6 of the four highest measured constants, those of Nb₂O₅, SrTa₂O₆, LaLuO₃ and a bismuth borate.", "electronic_dielectric_constant": 4.32, "static_dielectric_constant": 20.4, "mean_born_charges_e": {"Hf": 5.86, "O": -2.52, "Ta": 6.22, "Ti": 4.69}}, "run_times": ["r²SCAN+rVV10 relaxation, perturbation theory with a field and Allen–Feldman sums in our DFT code (99 atoms): 674 s on 16 vCPUs (AMD EPYC)."]}